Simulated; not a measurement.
{"formula": "LaAs2", "space_group": "I4_1/amd", "property": "plasma frequency and Fermi velocity", "method": {"name": "r²SCAN", "program": "The DFT code and BoltzTraP2 26.3.1", "known_error": "In our tests on 28 metals, its plasma frequencies missed the measured ones by 13% in the median and were mostly too high, most of all in the magnets Fe and FeSn, at 1.7 and 2.6 times the measured."}, "notes": ["BoltzTraP2 interpolated the bands from 483 irreducible k-points. The sums over the Fermi surface are at 300 K, without spin–orbit coupling. The plasma frequency is Drude's, unscreened. All electrons are taken to have one mean free path λ, which isn't calculated. Correlations that make electrons heavier are left out."], "caution": "The crystal's structure or ground state is in some doubt; see the notes after the results.", "structure": {"origin_choice": 2, "cell": {"a": 4.262, "c": 32.776}, "sites": [["La", "8e", 0, 0.25, 0.307], ["As", "8e", 0, 0.25, 0.1252], ["As", "8e", 0, 0.25, 0.7704]], "relaxed_in": "r²SCAN", "starting_structure": "a calculated one from the Alexandria database"}, "values": {"plasma_frequency_eV": 4.69, "rms_fermi_velocity_1e5_m_per_s": 8.3, "resistivity_times_mean_free_path_1e-16_ohm_m2": 19.8, "lowest_plasma_frequency_eV": 1.17, "highest_plasma_frequency_eV": 5.68, "resistivity_times_mean_free_path_along_best_axis_1e-16_ohm_m2": 13.6, "resistivity_times_mean_free_path_along_worst_axis_1e-16_ohm_m2": 213}, "ground_state": {"method": "r²SCAN", "program": "dft", "energy_above_hull_meV_per_atom": 87, "magnetic_order": "none"}, "notes_on_the_results": {"notes": ["The plasma frequency is 5.68 eV in the ab plane and 1.17 along c, with a root mean square of 4.69. On their own k-mesh, these sums have 0.30 states per eV and atom at the Fermi level.", "The resistivity times λ is 13.6 × 10⁻¹⁶ Ω m² in the ab plane and 213 along c, with a harmonic mean of 19.8.", "The remaining notes are on the crystal's structure and ground state.", "The crystal lies 87 meV per atom above another structure of this formula, one from the Materials Project in space group P2_1/c."]}, "run_times": {"this_property": ["r²SCAN single point with band energies, 7 runs (12 atoms, 243 k-points): from 15 s (bands at 35 k-points) to 85 s (bands at 320 k-points) on 16 vCPUs (Intel Xeon), summing to 5.4 min.", "BoltzTraP2, band interpolation and Boltzmann transport, 4 runs (12 atoms, 6 bands): from 4 s (35 irreducible k-points) to 5 s (483 irreducible k-points) on 4 vCPUs (AMD EPYC), summing to 18 s.", "Together these used 87 vCPU-minutes."]}}